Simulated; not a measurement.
{"formula": "YAuGe", "space_group": "P6_3mc", "property": "the elastic constants, and the bulk, shear and Young's moduli, in a hybrid", "method": {"name": "small strains in a hybrid, starting from the crystal as relaxed in B3LYP", "program": "dft", "run_in": "B3LYP", "as_run": ["The DFT code strained the relaxed crystal in B3LYP. Its stresses are corrected for a coarse k-mesh by runs of r²SCAN. r²SCAN has next to no gap there, so a second coarse mesh checks that correction. With unscreened exchange a metal's shear constants may be further off."], "in_general": "The crystal is strained slightly along each independent direction, in the hybrid that relaxed it and its own magnetic order. Each cell's atoms are relaxed on a coarse k-mesh, and r²SCAN's change of stress on a fine one corrects for that, except in a magnetic or correlated insulator, or where a strain nearly closes r²SCAN's gap. The moduli are Hill's means at 0 K. The DFT code relaxes the crystal and each strained cell's atoms, and gives the stresses. Our own scripts combine them and fit the constants.", "caveats": ["Those differ slightly, which adds to the error of any difference between the runs, and can by itself fail a check."]}, "caution": "Some of these results are doubtful; see the notes after them.", "structure": {"cell": {"a": 4.489, "c": 7.51}, "sites": [["Y", "2a", 0, 0, 0], ["Au", "2b", "1/3", "2/3", 0.2125], ["Ge", "2b", "1/3", "2/3", 0.799]], "relaxed_in": "B3LYP", "starting_structure": "a measured one from the Crystallography Open Database"}, "values": {"bulk_modulus_in_GPa": 88, "shear_modulus_in_GPa": 44, "Young's_modulus_in_GPa": 114}, "notes_on_the_results": {"notes": ["The DFT code strained the relaxed crystal in B3LYP. Its stresses are corrected for a coarse k-mesh by runs of r²SCAN. r²SCAN has next to no gap there, so a second coarse mesh checks that correction. With unscreened exchange a metal's shear constants may be further off.", "Elastic constants in GPa (atoms relaxed under strains of about 2%, x along a and y in the plane of a and b): C₁₁ = 162, C₁₂ = 83.1, C₁₃ = 52.3, C₃₃ = 116, C₄₄ = 50.0.", "A polycrystal, by Hill's mean: bulk modulus 88.2 GPa, shear modulus 44.3 GPa, Young's modulus 114 GPa, Poisson's ratio 0.29.", "With 196 k-points on the coarse mesh in place of 144, the bulk and shear moduli are 88.3 and 44.5 GPa, and single strains' stiffnesses move by up to 1%.", "Held at B3LYP's lattice and not its own, and with its atoms relaxed, r²SCAN gives a bulk modulus of 81.8 GPa and a shear modulus of 41.9 GPa."], "on_the_method": {"caveats": ["With 196 k-points on the coarse mesh in place of 144, the bulk and shear moduli are 88.3 and 44.5 GPa, and single strains' stiffnesses move by up to 1%."]}}, "run_times": {"this_calculation": ["r²SCAN relaxation in a fixed cell for the elastic constants, 5 runs (6 atoms, 2,025 k-points): from 23 s (4 steps) to 2.4 min (6 steps) on 16 vCPUs (AMD EPYC), summing to 5.6 min.", "B3LYP relaxation in a fixed cell for the elastic constants, 4 runs (6 atoms, 144 k-points): from 65 s (4 steps) to 3.0 min (5 steps) on 16 vCPUs (AMD EPYC), summing to 8.4 min.", "r²SCAN single point for the elastic constants, 8 runs (6 atoms): from 19 s to 41 s (both of those: 196 k-points) on 4 vCPUs (Intel Xeon), summing to 3.9 min.", "r²SCAN single point for the elastic constants, 2 runs (6 atoms, 2,025 k-points): 58 to 61 s each on 4 vCPUs (Intel Xeon).", "r²SCAN single point for the elastic constants, 2 runs (6 atoms, 2,025 k-points): 17 to 18 s each on 16 vCPUs (AMD EPYC).", "B3LYP single point for the elastic constants, 4 runs (6 atoms, 196 k-points): 22 to 98 s each on 16 vCPUs (AMD EPYC), summing to 3.5 min.", "Together these used 5.2 vCPU-hours."]}}